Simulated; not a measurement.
{"formula": "Mg2AuInSe4", "space_group": "I-42m", "property": "effective masses", "method": {"name": "r²SCAN+rVV10 without spin–orbit coupling or phonons, as the bare bands' conductivity masses, averaged over each edge's carriers at 300 K", "program": "The DFT code and BoltzTraP2 26.3.1", "known_error": "In our tests against HSE06 with spin–orbit coupling, r²SCAN's mean masses were 8% off for the electrons of 12 semiconductors and 13% off for the holes of nine, which were mostly too light."}, "notes": ["A carrier's mass is the harmonic mean over directions.", "The distance to the next band is the least at one k-point, among the states within 0.1 eV of the edge.", "Spin–orbit coupling on its heavy atoms can change the masses markedly.", "Spin–orbit coupling splits a degenerate valence top, and can make the holes' density-of-states mass lighter."], "caution": "The crystal's structure or ground state is in some doubt; see the notes after the results.", "values": {"electron_mass_mₑ": 0.14, "electron_masses_by_direction_mₑ": {"in the ab plane": 0.13, "along c": 0.16}, "electron_density_of_states_mass_mₑ": 0.13, "effective_density_of_conduction_states_at_300_K_per_cm3": 1.2e+18, "conduction_bottom_at": "Γ", "distance_to_the_next_conduction_band_eV": 1.94, "hole_mass_mₑ": 1.0, "hole_masses_by_direction_mₑ": {"in the ab plane": 0.87, "along c": 1.7}, "hole_density_of_states_mass_mₑ": 2.7, "effective_density_of_valence_states_at_300_K_per_cm3": 1.1e+20, "valence_top_at": "Γ", "distance_to_the_next_valence_band_eV": 0.0}, "structure": {"cell": {"a": 6.027, "c": 11.69}, "sites": [["Mg", "4d", 0, 0.5, 0.25], ["Au", "2a", 0, 0, 0], ["In", "2b", 0, 0, 0.5], ["Se", "8i", 0.2478, 0.2478, 0.3719]], "relaxed_in": "r²SCAN+rVV10", "starting_structure": "a calculated one from the Alexandria database"}, "ground_state": {"method": "r²SCAN+rVV10", "program": "dft", "energy_above_hull_meV_per_atom": 84, "magnetic_order": "none"}, "notes_on_the_results": {"notes": ["Two bands meet at the valence top.", "The remaining notes are on the crystal's structure and ground state.", "At its size, the gap in r²SCAN+rVV10 is typically 20 to 40% too narrow, by our tests, and can be under half the real one."]}, "run_times": {"this_property": ["r²SCAN+rVV10 single point with band energies (8 atoms, 75 k-points, bands at 30 k-points): 16 s on 4 vCPUs (AMD EPYC).", "r²SCAN+rVV10 single point with band energies, 5 runs (8 atoms, 75 k-points): from 16 s (bands at 170 k-points) to 20 s (bands at 320 k-points) on 16 vCPUs (AMD EPYC), summing to 89 s.", "BoltzTraP2, band interpolation and Boltzmann transport (8 atoms, 4 bands, 681 irreducible k-points): 21 s on 4 vCPUs (AMD EPYC).", "Together these used 26 vCPU-minutes."]}}